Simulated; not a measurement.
{"material": "amorphous Ge₅Te₈₁Se₁₄", "family": "infrared chalcogenide glasses", "design": {"base": "Te", "second": "Se", "second_percent": 14, "third": "Ge", "third_percent": 5, "fourth": null, "fourth_percent": 0}, "nominal_atomic_percent": {"Ge": 5.0, "Se": 14.0, "Te": 81.0}, "method": "A learned potential (a NEP) made 4 melts of about 100 atoms at 1400 K. The DFT code then cooled them on r²SCAN+rVV10's own forces, from 1200 to 300 K at 14 K/ps under 0.3 GPa, at Γ, with large-core PAW datasets, a cutoff of 300 eV, a smearing of 0.15 eV, steps of 10 fs and a loose convergence of the electrons. It then relaxed the atoms and the volume at 0 K, with its usual datasets. The load was chosen to bring six trial glasses near their measured densities when a learned potential cooled them. So fast a quench leaves more disorder than a real glass has, and the composition may really crystallise or unmix. The DFT code calculated the cells in r²SCAN+rVV10 at Γ, without spin. A cell counts as relaxed if no force is over 0.15 eV/Å. A learned potential proposes how the ions follow a strain or a field, and directions in which it slides are pinned. That can leave one cell's modulus a fifth too high. The moduli are Voigt's averages, an upper bound. Neighbours are counted within 0.4 Å of the sum of their covalent radii but not across four-membered rings, and their means are over the atoms. The mean bond length averages each kind of bond's median. The formation energy is from the elements' crystals, in the same build and at the same cutoff but on their own k-meshes, with no correction. The electrons' responses are plain r²SCAN's. ε∞ and the Born charges are by perturbation theory, on a shifted 2×2×2 mesh. The spectrum is the DFT code's, of independent electrons on a 2×2×2 mesh, with the empty bands raised by HSE06's shift. Tauc's line is fitted where α is 100,000 to 400,000 per cm. The index is at 1550 nm, from that spectrum alone. The index leaves out the defects' absorption, below the Tauc gap or under 0.25 eV in r²SCAN. From that cut up to the foot of the range of Tauc's fit, or to 0.2 eV above the cut if that is higher, ε₂ is capped by a curve of Tauc's form, (1 − cut/E)², which is scaled to meet the spectrum there, so that ε₂ falls to zero with no step. That shape is a choice. The index's standard error holds the cut and the cap still. A nearly gapless cell's index can be a fifth from the others'. In plain r²SCAN the mean gap of the cells is 0.59 eV at Γ, but 0.41 eV on the spectrum's mesh, so a gap at Γ can overstate a cell's band gap.", "check_against_measurements": "None of these values has been checked against measurements.", "density_g_per_cm3": {"mean": 5.433, "standard_error": 0.025, "cells": 4}, "youngs_modulus_gpa": null, "refractive_index": {"mean": 4.384, "standard_error": 0.108, "cells": 4}, "static_dielectric_constant": {"mean": 27.714, "standard_error": 1.695, "cells": 3}, "tauc_gap_ev": {"mean": 0.706, "standard_error": 0.051, "cells": 4}, "mean_coordination": {"mean": 2.265, "standard_error": 0.051, "cells": 4}, "mean_bond_length_angstrom": {"mean": 2.736, "standard_error": 0.008, "cells": 4}, "formation_energy_ev_per_atom": {"mean": 0.086, "standard_error": 0.003, "cells": 4}, "reuss_lower_bound_on_youngs_modulus_gpa": null, "neighbours": {"Ge": {"Se": {"number": 1.6, "median_distance_angstrom": 2.391}, "Te": {"number": 2.25, "median_distance_angstrom": 2.635}}, "Se": {"Ge": {"number": 0.571, "median_distance_angstrom": 2.391}, "Se": {"number": 0.036, "median_distance_angstrom": 2.36}, "Te": {"number": 1.393, "median_distance_angstrom": 2.603}}, "Te": {"Ge": {"number": 0.139, "median_distance_angstrom": 2.635}, "Se": {"number": 0.241, "median_distance_angstrom": 2.603}, "Te": {"number": 1.833, "median_distance_angstrom": 2.824}}}, "spectrum": {"note": "Near and below the gap it includes the defect states that so fast a quench leaves. There one cell's transition can dominate, and so coarse a mesh can exaggerate it.", "photon_energy_ev": [0.2, 0.7, 1.2, 1.7, 2.2, 2.7, 3.2, 3.7], "epsilon_2": [0.0, 1.322, 7.446, 14.679, 18.182, 18.167, 15.268, 11.084]}, "each_cells_hse06_gap_between_levels_at_gamma_ev": [0.871, 0.998, 0.448, 1.085], "hse06_shift_of_the_spectrum_ev": 0.331, "each_cells_refractive_index": [4.19, 4.397, 4.673, 4.261], "notes_on_the_results": {"why_null": "Values of youngs_modulus_gpa and reuss_lower_bound_on_youngs_modulus_gpa that aren't known to be sound are left out.", "remarks": ["Cell 3 gave no response to a field. Its gap in r²SCAN is under 0.25 eV, at Γ or on a 2×2×2 mesh, which is too narrow for a response to a field.", "HSE06's highest filled and lowest empty levels at Γ may be a defect's.", "HSE06's shift is how much further apart it puts the six levels on each side of the gap, on average, than r²SCAN does.", "Tauc's line is fitted to the cells' mean r²SCAN spectrum of independent electrons, raised by HSE06's shift, where α is 100,000 to 400,000 cm⁻¹.", "The cells that have a spectrum have a mean density of 5.433 g/cm³.", "These cells' mean spectrum absorbs at the index's wavelength (α is about 10,000 cm⁻¹, before any cap), so that figure is the real part.", "The index depends on the place and the shape of its cut. With a linear ramp from 0.2 eV below the cut to 0.2 eV above it, in place of the cap, it would be 4.380."]}, "run_times": ["melt and quench on a learned NEP in LAMMPS, and an anneal on PET-MAD-S 1.6, of which only 4 hot melts are used here, 6 runs (100 atoms): 597 to 1,210 s each on 4 vCPUs (AMD EPYC, Intel Xeon).", "r²SCAN+rVV10 dynamics in the DFT code, for one of a quench's four stages, 16 runs (100 atoms): 183 to 304 s each on one H100.", "r²SCAN+rVV10 relaxation, 4 runs (100 atoms): 405 to 660 s each on 8 vCPUs (AMD EPYC, Intel Xeon).", "r²SCAN optical spectrum and HSE06 levels in the DFT code, 4 runs (100 atoms): 126 to 462 s each on 16 vCPUs (AMD EPYC, Intel Xeon).", "r²SCAN+rVV10 elastic constants in the DFT code, with the ions' moves proposed by the learned potential PET-MAD-S 1.6, 4 runs (100 atoms): 239 to 343 s each on 16 vCPUs (AMD EPYC).", "r²SCAN response to a field in the DFT code, 3 runs (100 atoms): 27 to 37 s each on one H100.", "r²SCAN+rVV10 force constants in the DFT code, along moves proposed by the learned potential PET-MAD-S 1.6, 3 runs (100 atoms): 155 to 374 s each on 16 vCPUs (AMD EPYC, Intel Xeon)."]}